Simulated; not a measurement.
{"subject": "A step of wet etching: the Si–O bond of Si(OH)F₂–OSiH₃, attacked in water by OH⁻, with 1 further water molecule", "context": "The cluster is a free molecule that stands for one site of SiO₂, with no lattice to hold it. The etchant is met in TMAH, KOH and ammonia baths. Clusters and etchants are crossed systematically, so this needn't be a workable etch, and one step's rate isn't a film's etch rate.", "cluster_smiles": "O[Si:1](F)(F)[O:2][SiH3]", "etchant_smiles": "[OH-:3]", "numbered_atoms": "1 is the centre, 2 leaves it, and 3 or an atom like it attacks. Protons on N, O, S and halogens are free to move, so the names are of the starting forms.", "total_charge": -1, "method": {"search": "A learned potential (OrbMol-v2), with a correction for the solvent that we fitted to DFT, searched at random for the complexes, intermediates and saddles, with protons passing directly or by way of the other molecules. It kept only paths on which the named etchant breaks the named bond, though a water may bind the centre too, and which leave the cluster's other bonds whole. So an attack by another of the molecules, on another bond or on a capping group may be faster. Most of that search ran on a quicker network that we taught to copy the potential, which then refined the lowest. All structures are closed shells, so no path by way of radicals, or of the solid's own electrons and holes, was searched.", "structures_and_vibrations": "B3LYP-D4 in PySCF, in a C-PCM continuum of water with SMD's radii (but at least 2 Å for metals), then converged the lowest candidates, followed each saddle downhill to both its ends by relaxations in short steps, and gave the vibrations, by differences of its forces. Its basis is def2-SVP on H to F, and def2-TZVP on heavier atoms without the main groups' f functions, with diffuse functions on N, chalcogens and halogens. Every structure, vibration and energy here is from DFT or beyond. ", "energies": "Final energies are single points by PySCF, in the def2-TZVPD basis with density fitting, in SMD's continuum of water at 25 °C, with SMD18's radii for Br and I and at least 2 Å for each metal. Elements past Kr have def2's scalar-relativistic core potentials, and there is no other relativity, no spin–orbit coupling and no counterpoise correction. The second continuum is C-PCM, with 1.2 times the van der Waals radii (1.32 Å for H, and at least 2.4 Å for metals) and no surface tensions. The values in a vacuum are on the same structures. There most ions with two or more negative charges don't bind their last electrons, which only the basis holds in. CCSD(T) is a composite estimate of its basis limit in a vacuum, with ωB97M-V's solvation energy added: Hartree–Fock in quadruple zeta, MP2's correlation extrapolated from triple and quadruple zeta (both by PySCF), and Psi4's DLPNO-CCSD(T) less its local MP2 in triple zeta, with its normal cut-offs, but for a tight one on pairs and looser ones on triples. The bases are jun-cc-pV(n+d)Z for H, B to F and Al to Cl, cc-pwCVnZ for the d block, and aug-cc-pwCVnZ less its highest diffuse shell for the heavier p block, with core potentials from Cu on. The d block's outer cores and the heavier p block's d shells are correlated, and other cores are frozen. On 14 small reactions of ours, the local approximation was 0.014 eV (0.6% of their mean size) from canonical CCSD(T) on average, and at most 0.04 eV (3%), and bound every complex a little too weakly. ωB97M-V was repeated in def2-QZVPPD, as a check of the basis. Psi4 repeated ωB97M-V as a second code, with PCMSolver's IEF-PCM on the same spheres, in the median of five tilings. It began from PySCF's orbitals in a small basis, and took from PySCF SMD's surface tensions and any core potentials' integrals.", "charges_and_bond_orders": "Charges, Wiberg's bond orders (both in intrinsic atomic orbitals) and frontier levels are ωB97M-V's in SMD. Atoms are numbered by their lines in that point's own structure, and angles are in degrees.", "free_energies": "A free energy adds to each method's energy the zero-point and thermal terms of a rigid rotor and harmonic oscillator, with Grimme's free-rotor entropy for soft modes, at 1 mol/L. Each state is the lowest arrangement that was found for it, with no symmetry number or entropy of conformers, so values are for one bond. Changes of conformer and of hydrogen bonds, the moves of protons away from an intermediate's centre or within the reactants' and products' complexes, and a metal's uptake of water are all taken to be fast.", "barriers_and_rates": "The barrier is the largest rise in free energy along the path, from the separate reactants, their complex, or any intermediate that is reached before that rise's top. B3LYP-D4, with estimated thermal terms, judges which minima off the path are so reached. But where such a minimum seemed deep enough to raise the barrier, and its way in lay within about 30 kJ/mol of that top, ωB97M-V at 25 °C settles it for all methods. Every method's barrier is along the path that is lowest by ωB97M-V, which needn't be its own lowest. Rates are Eyring's, with no tunnelling or recrossing. The continuum is that of pure water at 25 °C at every temperature, which is a rough stand-in for a hot or concentrated bath, and its own entropy is counted in the energy. Bringing molecules together costs a gas's entropy here, so a barrier from the separate reactants probably grows too fast with temperature, by roughly 15 kJ/mol in 100 K, and these rates give no reliable activation energy."}, "known_errors": "These calculations missed their check against measurements, in every method. On 31 measured rates of molecules in water, ωB97M-V's barriers are 13 kJ/mol (17%) off on average, which is over a hundredfold in rate. It orders 49 of 53 clearly different pairs of molecules' rates rightly, but its differences are about as far off as the measured ones are large. Against 19 etch rates of Si, Ge and their compounds, each taken as one site's barrier, it's 27 kJ/mol (30%) off, and orders only 16 of 21 clear pairs rightly, so it doesn't predict selectivities. Its 22 activation energies are 30 kJ/mol (51%) too low on average. No molecule tested an oxidation, fluoride's attack on Si, or any bond of Si or Ge but Si–O, and nothing tested HfO₂, ZrO₂, a low-k film or any III–V compound but AlN. For Si–O bonds, ωB97M-V's barriers are 13 kJ/mol (19%) too high on average for four methylsiloxanes with H₃O⁺ and OH⁻, but 30 (30%) too low against six etch rates of silica. The continuum alone hydrates a small ion too weakly, so with few waters the separate reactants lie too high, by tens of kJ/mol where there are none, and the levels above them are too low. The barrier can still be much higher, with so little water to carry a proton or hydrate the group that leaves. Water's own path also runs in such a bath, so a barrier above water's doesn't mean that this etchant slows the step. In our own tests, three new searches in place of the one, with an earlier and less thorough way of following them up, moved 102 barriers by 4 kJ/mol (6%) on average, 13 of them by over 10, and by at most 26. Converging and vibrating the structures again in a triple-zeta basis on every atom moved 21 smaller cases' barriers by 1.2 kJ/mol (1.4%) on average, and by at most 4. The forces leave out the grid's response. Adding it, on a finer grid, moved 34 structures' free energies by 0.3 kJ/mol on average (0.4% of a typical barrier), and by at most 3.", "separate_reactants": {"about": "The zero of every level is the cluster alone at 1 mol/L, and the etchant together with its waters at 1 mol/L, each in the continuum.", "cluster": {"centre": "Si2", "centre's_charge": 2.09, "centre's_neighbours": [{"atoms": "Si2–O5", "group": "O(Si), which leaves", "length_ang": 1.585, "bond_order": 0.78, "charge": -1.02, "hydrogen_bonds_accepted": 0}, {"atoms": "Si2–O1", "group": "OH", "length_ang": 1.609, "bond_order": 0.79, "charge": -0.91, "hydrogen_bonds_accepted": 0, "angle_from_the_leaving_atom": 111}, {"atoms": "Si2–F3", "group": "F", "length_ang": 1.598, "bond_order": 0.64, "charge": -0.58, "hydrogen_bonds_accepted": 0, "angle_from_the_leaving_atom": 110}, {"atoms": "Si2–F4", "group": "F", "length_ang": 1.598, "bond_order": 0.64, "charge": -0.58, "hydrogen_bonds_accepted": 0, "angle_from_the_leaving_atom": 110}], "highest_filled_eV": -11.554, "lowest_empty_eV": 0.622, "imaginary_modes_counted_as_real_per_cm": ["61i"]}, "etchant_with_its_waters": {"molecules": "OH⁻ + H₂O", "highest_filled_eV": -9.357}}, "mechanism": "associative: the centre takes a new group, and the bond breaks afterwards", "lowest_path_found": [{"point": "the reactants' complex", "molecules": "Si₂H₃O₂F₂⁻ + 2 H₂O", "free_energy_at_25_C_kJ_per_mol": {"ωB97M-V": -63.1, "PBE0-D3(BJ)": -64.0, "r²SCAN-D4": -64.9, "LC-ωPBE-D3(BJ)": -61.1, "CCSD(T)": -64.3, "ωB97M-V in C-PCM": -77.3}, "energy_without_thermal_terms_by_ωB97M-V_kJ_per_mol": -110.7, "centre": "Si2", "centre's_charge": 1.99, "centre's_neighbours": [{"atoms": "Si2–O5", "group": "O(Si), which leaves", "length_ang": 1.625, "bond_order": 0.71, "charge": -1.03, "hydrogen_bonds_accepted": 0}, {"atoms": "Si2–O1", "group": "O", "length_ang": 1.56, "bond_order": 1.04, "charge": -1.09, "hydrogen_bonds_accepted": 2, "angle_from_the_leaving_atom": 117}, {"atoms": "Si2–F3", "group": "F", "length_ang": 1.621, "bond_order": 0.6, "charge": -0.6, "hydrogen_bonds_accepted": 0, "angle_from_the_leaving_atom": 105}, {"atoms": "Si2–F4", "group": "F", "length_ang": 1.621, "bond_order": 0.6, "charge": -0.6, "hydrogen_bonds_accepted": 0, "angle_from_the_leaving_atom": 105}]}, {"point": "saddle 1", "what": "Between the two ends of its descents, Si2–O7 forms, H9 moves from O8 to O1 and H13 moves from O7 to O8.", "unstable_mode_per_cm": "539i", "that_mode_mostly_changes": ["O8–H9", "O1–H9"], "free_energy_at_25_C_kJ_per_mol": {"ωB97M-V": -3.7, "PBE0-D3(BJ)": -5.0, "r²SCAN-D4": -14.2, "LC-ωPBE-D3(BJ)": -1.6, "CCSD(T)": 4.2, "ωB97M-V in C-PCM": -19.0}, "energy_without_thermal_terms_by_ωB97M-V_kJ_per_mol": -55.0, "centre": "Si2", "centre's_charge": 1.96, "centre's_neighbours": [{"atoms": "Si2–O5", "group": "O(Si), which leaves", "length_ang": 1.645, "bond_order": 0.68, "charge": -1.03, "hydrogen_bonds_accepted": 0}, {"atoms": "Si2–O1", "group": "OH", "length_ang": 1.603, "bond_order": 0.89, "charge": -1.01, "hydrogen_bonds_accepted": 0, "angle_from_the_leaving_atom": 123}, {"atoms": "Si2–F3", "group": "F", "length_ang": 1.673, "bond_order": 0.54, "charge": -0.63, "hydrogen_bonds_accepted": 0, "angle_from_the_leaving_atom": 96}, {"atoms": "Si2–F4", "group": "F", "length_ang": 1.627, "bond_order": 0.59, "charge": -0.6, "hydrogen_bonds_accepted": 0, "angle_from_the_leaving_atom": 114}, {"atoms": "Si2–O7", "group": "OH₂", "length_ang": 2.159, "bond_order": 0.27, "charge": -0.76, "hydrogen_bonds_accepted": 0, "angle_from_the_leaving_atom": 83}], "other_changing_bonds": [{"atoms": "O1–H9", "length_ang": 1.134, "bond_order": 0.5}, {"atoms": "O7–H13", "length_ang": 1.031, "bond_order": 0.65}, {"atoms": "O8–H9", "length_ang": 1.304, "bond_order": 0.35}, {"atoms": "O8–H13", "length_ang": 1.54, "bond_order": 0.2}]}, {"point": "intermediate 1", "what": "an adduct", "molecules": "Si₂H₅O₃F₂⁻ + H₂O", "free_energy_at_25_C_kJ_per_mol": {"ωB97M-V": -87.4, "PBE0-D3(BJ)": -80.5, "r²SCAN-D4": -85.0, "LC-ωPBE-D3(BJ)": -84.9, "CCSD(T)": -83.2, "ωB97M-V in C-PCM": -101.1}, "energy_without_thermal_terms_by_ωB97M-V_kJ_per_mol": -150.1, "centre": "Si2", "centre's_charge": 1.95, "centre's_neighbours": [{"atoms": "Si2–O5", "group": "O(Si), which leaves", "length_ang": 1.671, "bond_order": 0.66, "charge": -1.03, "hydrogen_bonds_accepted": 0}, {"atoms": "Si2–O1", "group": "OH", "length_ang": 1.676, "bond_order": 0.71, "charge": -0.93, "hydrogen_bonds_accepted": 0, "angle_from_the_leaving_atom": 120}, {"atoms": "Si2–F3", "group": "F", "length_ang": 1.711, "bond_order": 0.49, "charge": -0.66, "hydrogen_bonds_accepted": 0, "angle_from_the_leaving_atom": 91}, {"atoms": "Si2–F4", "group": "F", "length_ang": 1.734, "bond_order": 0.47, "charge": -0.66, "hydrogen_bonds_accepted": 0, "angle_from_the_leaving_atom": 91}, {"atoms": "Si2–O7", "group": "OH", "length_ang": 1.687, "bond_order": 0.67, "charge": -0.89, "hydrogen_bonds_accepted": 1, "angle_from_the_leaving_atom": 118}]}, {"point": "saddle 2", "what": "Between the two ends of its descents, Si2–O5 breaks and H13 moves from O7 to O5.", "unstable_mode_per_cm": "155i", "that_mode_mostly_changes": ["Si2–O5", "O5–H13"], "free_energy_at_25_C_kJ_per_mol": {"ωB97M-V": -22.8, "PBE0-D3(BJ)": -22.6, "r²SCAN-D4": -30.8, "LC-ωPBE-D3(BJ)": -16.4, "CCSD(T)": -19.1, "ωB97M-V in C-PCM": -42.8}, "energy_without_thermal_terms_by_ωB97M-V_kJ_per_mol": -84.6, "centre": "Si2", "centre's_charge": 2.01, "centre's_neighbours": [{"atoms": "Si2–O5", "group": "O(Si), which leaves", "length_ang": 2.516, "bond_order": 0.15, "charge": -1.08, "hydrogen_bonds_accepted": 1}, {"atoms": "Si2–O1", "group": "OH", "length_ang": 1.613, "bond_order": 0.81, "charge": -0.93, "hydrogen_bonds_accepted": 0, "angle_from_the_leaving_atom": 86}, {"atoms": "Si2–F3", "group": "F", "length_ang": 1.612, "bond_order": 0.61, "charge": -0.58, "hydrogen_bonds_accepted": 0, "angle_from_the_leaving_atom": 81}, {"atoms": "Si2–F4", "group": "F", "length_ang": 1.624, "bond_order": 0.59, "charge": -0.61, "hydrogen_bonds_accepted": 0, "angle_from_the_leaving_atom": 172}, {"atoms": "Si2–O7", "group": "OH", "length_ang": 1.629, "bond_order": 0.77, "charge": -0.93, "hydrogen_bonds_accepted": 0, "angle_from_the_leaving_atom": 73}], "other_changing_bonds": [{"atoms": "O5–H13", "length_ang": 1.841, "bond_order": 0.07}]}, {"point": "the products' complex", "molecules": "SiH₃O₃F₂⁻ + SiH₄O", "free_energy_at_25_C_kJ_per_mol": {"ωB97M-V": -76.6, "PBE0-D3(BJ)": -69.9, "r²SCAN-D4": -75.9, "LC-ωPBE-D3(BJ)": -73.3, "CCSD(T)": -71.7, "ωB97M-V in C-PCM": -92.0}, "energy_without_thermal_terms_by_ωB97M-V_kJ_per_mol": -141.4, "centre": "Si2", "centre's_charge": 1.95, "centre's_neighbours": [{"atoms": "Si2–O5", "group": "OH(Si), which leaves", "length_ang": 3.805, "bond_order": 0, "charge": -0.95, "hydrogen_bonds_accepted": 0}, {"atoms": "Si2–O1", "group": "OH", "length_ang": 1.677, "bond_order": 0.7, "charge": -0.93, "hydrogen_bonds_accepted": 0}, {"atoms": "Si2–F3", "group": "F", "length_ang": 1.712, "bond_order": 0.48, "charge": -0.65, "hydrogen_bonds_accepted": 0}, {"atoms": "Si2–F4", "group": "F", "length_ang": 1.725, "bond_order": 0.48, "charge": -0.67, "hydrogen_bonds_accepted": 0}, {"atoms": "Si2–O7", "group": "OH", "length_ang": 1.677, "bond_order": 0.7, "charge": -0.93, "hydrogen_bonds_accepted": 0}, {"atoms": "Si2–O8", "group": "OH", "length_ang": 1.691, "bond_order": 0.65, "charge": -0.88, "hydrogen_bonds_accepted": 1}]}], "barrier": {"at_25_C_kJ_per_mol": {"ωB97M-V": 64.6, "PBE0-D3(BJ)": 59.0, "r²SCAN-D4": 54.2, "LC-ωPBE-D3(BJ)": 68.5, "CCSD(T)": 68.5, "ωB97M-V in C-PCM": 58.4}, "range_over_the_methods_kJ_per_mol": 14.3, "that_range_as_percent_of_ωB97M-V's_barrier": 22, "by_ωB97M-V_it_runs": "from intermediate 1 to saddle 2", "its_parts_by_ωB97M-V_kJ_per_mol": {"energy_in_a_vacuum": 29.5, "the_continuum": 36.0, "zero_point_energy": -3.4, "thermal_enthalpy": -3.0, "minus_T_times_entropy": 5.6}, "the_same_rise_by_the_structures'_B3LYP-D4_kJ_per_mol": 57.7, "the_same_rise_in_repeats_kJ_per_mol": {"ωB97M-V/def2-QZVPPD": 63.2, "ωB97M-V by Psi4": 64.9}}, "rates": [{"celsius": 25, "barrier_by_ωB97M-V_kJ_per_mol": 64.6, "log10_of_the_rate_per_second_with_1_mol_per_L_of_etchant": {"ωB97M-V": 1.5, "PBE0-D3(BJ)": 2.5, "r²SCAN-D4": 3.3, "LC-ωPBE-D3(BJ)": 0.8, "CCSD(T)": 0.8, "ωB97M-V in C-PCM": 2.6}}, {"celsius": 80, "barrier_by_ωB97M-V_kJ_per_mol": 65.6, "log10_of_the_rate_per_second_with_1_mol_per_L_of_etchant": {"ωB97M-V": 3.2, "PBE0-D3(BJ)": 3.8, "r²SCAN-D4": 4.7, "LC-ωPBE-D3(BJ)": 2.6, "CCSD(T)": 2.4, "ωB97M-V in C-PCM": 3.9}}], "net_reaction": {"about": "That bond's reaction with the neutral reagent, between separate molecules in the continuum with no explicit water, each at 1 mol/L but for water, which is pure. Against eight measured equilibria, ωB97M-V's net reactions are 28 kJ/mol (109%) too favourable for the four in which HF replaces a borate's OH, and 6 (47%) off on average for the rest.", "smiles": "O + O[Si](F)(F)O[SiH3] >> O[SiH3] + O[Si](O)(F)F", "free_energy_at_25_C_kJ_per_mol": {"ωB97M-V": 1.2, "PBE0-D3(BJ)": 1.5, "r²SCAN-D4": 0.1, "LC-ωPBE-D3(BJ)": 3.1, "CCSD(T)": 3.9, "ωB97M-V in C-PCM": 1.9}, "energy_without_thermal_terms_by_ωB97M-V_kJ_per_mol": 16.8}, "starts_in_the_search": 12266, "series": ["Si–OSiH₃, with OH or F on the centre, in which what changes is the number of F groups on the centre", "Si(OH)F₂–OSiH₃ with each etchant"], "structures_ang": {"the separate cluster": ["O -1.799 0.250 1.042", "Si -0.204 0.268 1.256", "F 0.288 1.692 1.790", "F 0.234 -0.749 2.408", "O 0.548 -0.094 -0.092", "Si 0.784 -0.392 -1.704", "H -2.414 0.453 1.764", "H -0.520 -0.711 -2.328", "H 1.712 -1.537 -1.819", "H 1.371 0.819 -2.318"], "the reactants' complex": ["O -0.539 -1.024 0.232", "Si -1.296 0.165 -0.438", "F -2.822 0.332 0.080", "F -1.525 -0.032 -2.031", "O -0.636 1.642 -0.291", "Si 0.574 2.540 0.376", "O -0.882 -3.555 -0.546", "O 2.104 -0.887 0.599", "H -0.351 -3.653 -1.350", "H 0.902 2.035 1.730", "H 1.778 2.476 -0.486", "H 0.099 3.940 0.464", "H -0.752 -2.603 -0.273", "H 1.115 -0.932 0.482", "H 2.230 -0.444 1.451"], "saddle 1": ["O 0.878 -1.522 0.352", "Si 0.818 -0.103 -0.391", "F 1.179 -0.620 -1.940", "F 2.108 0.885 -0.314", "O -0.587 0.658 -0.783", "Si -1.537 0.816 -2.122", "O 0.428 0.771 1.545", "O 0.400 -1.468 2.734", "H 0.685 -1.582 1.467", "H -1.974 -0.513 -2.616", "H -2.724 1.607 -1.723", "H -0.812 1.527 -3.203", "H 0.376 -0.023 2.200", "H -0.445 1.192 1.549", "H 1.208 -1.624 3.244"], "intermediate 1": ["O -0.187 2.350 1.410", "Si 0.251 1.169 0.305", "F 0.667 2.403 -0.803", "F -0.121 -0.073 1.456", "O -0.886 0.564 -0.759", "Si -1.899 -0.729 -0.728", "O 1.816 0.542 0.236", "O 2.042 -2.176 -0.254", "H -0.491 1.983 2.253", "H -2.872 -0.648 0.391", "H -2.651 -0.722 -2.007", "H -1.152 -2.009 -0.629", "H 2.391 1.026 -0.375", "H 1.134 -2.466 -0.430", "H 1.957 -1.213 -0.066"], "saddle 2": ["O -0.715 -1.862 0.848", "Si -0.533 -0.481 1.662", "F 1.006 -0.084 1.929", "F -0.943 -0.952 3.162", "O -0.015 0.546 -0.575", "Si 1.303 1.451 -0.783", "O -1.541 0.783 1.463", "O -0.413 -1.659 -1.802", "H -0.628 -1.881 -0.144", "H 1.307 2.149 -2.108", "H 2.576 0.665 -0.733", "H 1.433 2.526 0.249", "H -1.324 1.145 0.573", "H -1.261 -1.635 -2.270", "H -0.252 -0.709 -1.471"], "the products' complex": ["O 0.961 -2.654 -0.873", "Si 0.329 -1.525 0.194", "F -0.200 -0.525 -1.092", "F 0.886 -2.495 1.507", "O 0.525 2.273 0.299", "Si -0.837 2.534 -0.594", "O -1.258 -1.650 0.721", "O 1.293 -0.240 0.721", "H 0.829 -2.412 -1.800", "H -0.639 2.248 -2.038", "H -1.994 1.746 -0.099", "H -1.143 3.979 -0.443", "H -1.349 -2.195 1.515", "H 0.823 1.333 0.442", "H 1.773 -0.415 1.543"]}, "run_times": ["search by a learned potential (OrbMol-v2) plus a model of solvation (15 atoms): 869 s on 16 vCPUs (Intel Xeon).", "convergence of saddles, with the descents to their ends, by B3LYP-D4 in C-PCM water, in PySCF, 2 runs (15 atoms): 371 to 441 s each on 4 vCPUs (AMD EPYC, Intel Xeon).", "relaxation of the lowest candidates by B3LYP-D4 in C-PCM water, in PySCF, 8 runs (3 to 15 atoms): 17 to 294 s each on 4 vCPUs (AMD EPYC).", "vibrations by B3LYP-D4 in C-PCM water, in PySCF, 5 runs (15 atoms): 115 to 192 s each on 16 vCPUs (AMD EPYC, Intel Xeon).", "search by a learned potential (OrbMol-v2) plus a model of solvation, 5 runs (3 to 10 atoms): 10 to 237 s each on 4 vCPUs (AMD EPYC, Intel Xeon).", "vibrations by B3LYP-D4 in C-PCM water, in PySCF, 5 runs (3 to 10 atoms): 7 to 150 s each on 4 vCPUs (AMD EPYC, Intel Xeon).", "def2-TZVPD single points in PySCF, in four functionals in SMD water, and in ωB97M-V also in C-PCM and a vacuum, 10 runs (3 to 15 atoms): 18 to 309 s each on 4 vCPUs (AMD EPYC, Intel Xeon).", "ωB97M-V/def2-QZVPPD single point in SMD water, in PySCF, 7 runs (5 to 15 atoms): 13 to 275 s each on 4 vCPUs (AMD EPYC)."]}